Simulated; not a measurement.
{"formula": "FeSb2F8", "space_group": "P-1", "property": "electronic permittivity and Born charges", "method": {"name": "HSE06 perturbation theory, with the ions held, on the structure from r²SCAN+U+rVV10 (U = 2.5 eV on Fe), in its magnetic order", "program": "dft", "known_error": "In our tests of HSE06 on 15 magnetic insulators, beside four in which it gave no value or didn't finish, the electronic permittivity was typically 6% from the measured one, and no crystal's mean error was much over 10%, except in two compounds of Eu, whose values were 20 and 51% too high, but no tested crystal was made of layers or chains."}, "notes": ["The indices and the reflectance, at normal incidence, hold well below the gap and above the vibrations, and the polarisability is by Clausius and Mossotti's relation. A single permittivity is a mean over directions, and the single index and the reflectance follow from the mean electronic permittivity. The principal indices are listed lowest first, and the birefringence is their spread.", "Tensors have x along a and y in the plane of a and b, and a Born tensor is that of the atom at its site's listed position, with a row for each direction of the field. An element's sites are numbered in the structure's order.", "The structure's stability wasn't tested in HSE06.", "The values leave out spin–orbit coupling.", "The remaining notes are on the crystal's structure and ground state.", "In our tests on five chlorides and bromides, the gap in r²SCAN with a U was up to 1.5 eV too narrow. We have tested no fluoride, whose gap may be several eV too narrow.", "r²SCAN+U+rVV10 can choose the wrong magnetic order, or give one to a crystal that really has none.", "With a U, an order of the d orbitals can distort a crystal far more than it really does."], "caution": "Some of these results are doubtful; see the notes after them.", "structure": {"cell": {"a": 5.102, "b": 5.735, "c": 5.905, "alpha": 73.57, "beta": 74.88, "gamma": 77.75}, "sites": [["Fe", "1a", 0, 0, 0], ["Sb", "2i", 0.314, 0.34, 0.3344], ["F", "2i", 0.0926, 0.6309, 0.5861], ["F", "2i", 0.2233, 0.6396, 0.0537], ["F", "2i", 0.2405, 0.0575, 0.6688], ["F", "2i", 0.2762, 0.1209, 0.1432]], "relaxed_in": "r²SCAN+U+rVV10 (U = 2.5 eV on Fe)", "starting_structure": "a calculated one from the Alexandria database"}, "values": {"electronic_permittivity": 2.72, "refractive_index": 1.65, "principal_refractive_indices": [1.595, 1.667, 1.688], "birefringence": 0.093, "reflectance_below_the_gap": 0.06, "electronic_polarisability_Å3_per_formula_unit": 13.8, "electronic_permittivity_tensor": [[2.57, -0.06, -0.04], [-0.06, 2.76, -0.03], [-0.04, -0.03, 2.84]], "born_charges_e": [{"site": "Fe", "mean": 2.6, "tensor": [[2.3, -0.17, -0.15], [0.23, 2.56, 0.04], [0, -0.01, 2.93]]}, {"site": "Sb", "mean": 3.9, "tensor": [[3.37, -0.31, -0.19], [-0.49, 3.98, -0.34], [-0.23, -0.33, 4.36]]}, {"site": "F1", "mean": -1.25, "tensor": [[-1.77, 0.3, 0.32], [0.52, -1.09, -0.44], [0.5, -0.44, -0.88]]}, {"site": "F2", "mean": -1.36, "tensor": [[-0.84, 0.41, 0.02], [0.52, -1.46, 0.69], [-0.19, 0.81, -1.77]]}, {"site": "F3", "mean": -1.4, "tensor": [[-0.83, 0.19, 0.3], [0.05, -1.27, 0.75], [0.44, 0.61, -2.11]]}, {"site": "F4", "mean": -1.19, "tensor": [[-1.08, -0.5, -0.37], [-0.72, -1.43, -0.68], [-0.52, -0.64, -1.06]]}]}, "ground_state": {"method": "r²SCAN+U+rVV10", "program": "dft", "energy_above_hull_meV_per_atom": 24, "magnetic_order": "antiferromagnetic"}, "notes_on_the_results": {"notes": ["Those differ slightly, which adds to the error of any difference between the runs, and can by itself fail a check.", "The field's k-mesh was a little too coarse. So HSE06's response is corrected by half of the change that PBEsol+U shows from that mesh to a converged one, since HSE06's electronic permittivity changed by about that share in our tests. Uncorrected, the mean electronic permittivity is 2.72.", "Light that passes straight through the layers has indices of 1.643 and 1.686, which differ by 0.043.", "The remaining notes are on the crystal's structure and ground state.", "The crystal's relaxation began in space group C2/m with 11 atoms in the primitive cell, and didn't keep that symmetry."]}, "run_times": {"this_property": ["HSE06 single point (22 atoms, 12 k-points, spin-polarised): 4.4 min on 16 vCPUs (AMD EPYC).", "HSE06 DFPT permittivity and Born charges with their ground state (22 atoms, 12 k-points, spin-polarised): 15 min on 32 vCPUs (AMD EPYC).", "PBEsol+U single point, 4 runs (22 atoms, spin-polarised): from 10 s (24 k-points, light settings) to 19 s (32 k-points) on 4 vCPUs (AMD EPYC), summing to 54 s.", "PBEsol+U single point (22 atoms, 144 k-points, spin-polarised): 22 s on 16 vCPUs (AMD EPYC).", "PBEsol+U search for the lowest filling of the orbitals, 2 runs (22 atoms, 12 k-points, spin-polarised, light settings): 9 to 46 s each on 4 vCPUs (AMD EPYC).", "PBEsol+U single point with band energies, 3 runs (22 atoms, 144 k-points, spin-polarised): from 21 s (bands at 30 k-points) to 40 s (bands at 153 k-points) on 16 vCPUs (AMD EPYC), summing to 89 s.", "PBEsol+U DFPT permittivity and Born charges with their ground state (22 atoms, 12 k-points, spin-polarised): 81 s on 16 vCPUs (AMD EPYC).", "PBEsol+U DFPT permittivity and Born charges with their ground state (22 atoms, 32 k-points, further k-points of its own for the field's response, spin-polarised): 1.7 min on 16 vCPUs (AMD EPYC).", "Together these used 11 vCPU-hours."]}}